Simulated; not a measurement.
{"formula": "MnFe3P2", "space_group": "Pm", "property": "plasma frequency and Fermi velocity", "method": {"name": "r²SCAN", "program": "The DFT code and BoltzTraP2 26.3.1", "known_error": "In our tests on 28 metals, its plasma frequencies missed the measured ones by 13% in the median and were mostly too high, most of all in the magnets Fe and FeSn, at 1.7 and 2.6 times the measured."}, "notes": ["BoltzTraP2 interpolated the bands from 704 irreducible k-points. The sums over the Fermi surface are at 300 K, without spin–orbit coupling. The plasma frequency is Drude's, unscreened. All electrons are taken to have one mean free path λ, which isn't calculated. Correlations that make electrons heavier are left out.", "These are the figures of the magnetic order that is given, and can change much with that order.", "The remaining notes are on the crystal's structure and ground state.", "r²SCAN puts the magnetic metals Cr, Fe and Co too low in energy beside many of their compounds, so one that has been made can seem unstable, most of all where that element is among its competing phases.", "r²SCAN can give a metal moments that are too large, or that the real one lacks, and can choose the wrong order."], "caution": "The crystal's structure or ground state is in some doubt; see the notes after the results.", "values": {"plasma_frequency_eV": 2.71, "rms_fermi_velocity_1e5_m_per_s": 2.67, "resistivity_times_mean_free_path_1e-16_ohm_m2": 20.8, "lowest_plasma_frequency_eV": 2.68, "highest_plasma_frequency_eV": 2.74, "resistivity_times_mean_free_path_along_best_axis_1e-16_ohm_m2": 15.8, "resistivity_times_mean_free_path_along_worst_axis_1e-16_ohm_m2": 26.5, "spin_polarisation_of_current_percent": 55}, "structure": {"cell": {"a": 5.935, "b": 3.306, "c": 10.411, "beta": 90.15}, "sites": [["Mn", "1a", 0, 0, 0], ["Mn", "1a", 0.0954, 0, 0.7068], ["Mn", "1a", 0.5026, 0, 0.5013], ["Fe", "1a", 0.0972, 0, 0.2879], ["Fe", "1a", 0.5931, 0, 0.2094], ["Fe", "1a", 0.5994, 0, 0.791], ["Fe", "1b", 0.157, 0.5, 0.4971], ["Fe", "1b", 0.274, 0.5, 0.1279], ["Fe", "1b", 0.274, 0.5, 0.8707], ["Fe", "1b", 0.6563, 0.5, 0.9999], ["Fe", "1b", 0.7734, 0.5, 0.3695], ["Fe", "1b", 0.7728, 0.5, 0.6265], ["P", "1a", 0.4166, 0, 0.9978], ["P", "1a", 0.9181, 0, 0.497], ["P", "1b", 0.3931, 0.5, 0.337], ["P", "1b", 0.392, 0.5, 0.663], ["P", "1b", 0.8917, 0.5, 0.1622], ["P", "1b", 0.8927, 0.5, 0.8363]], "relaxed_in": "r²SCAN", "starting_structure": "a calculated one from the Materials Project"}, "ground_state": {"method": "r²SCAN", "program": "dft", "energy_above_hull_meV_per_atom": 27, "magnetic_order": "ferromagnetic", "kind_of_order_is_decided_in_this_method": false}, "notes_on_the_results": {"notes": ["The plasma frequency is 2.74 eV at 18° from [10−1], 2.72 along b and 2.68 at 12° from [101], with a root mean square of 2.71.", "The resistivity times λ is 15.8 × 10⁻¹⁶ Ω m² along b, 23.0 at 7° from a and 26.5 at 7° from the normal to the ab plane, with a harmonic mean of 20.8.", "The mean plasma frequency is 2.39 eV for the majority spin and 1.29 eV for the minority spin, which add in squares. In these sums the two spins have 0.23 and 0.22 states per eV and atom, with root-mean-square velocities of 3.27 and 1.83 × 10⁵ m/s. With one relaxation time, the current's spin polarisation is 55%, in favour of the majority spin.", "The remaining notes are on the crystal's structure and ground state.", "The magnetic order is undecided, since the lowest states are too close to rank with confidence."]}, "run_times": {"this_property": ["r²SCAN single point with band energies, 9 runs (18 atoms, 448 k-points, spin-polarised): from 99 s (bands at 234 k-points) to 3.3 min (bands at 235 k-points) on 16 vCPUs (Intel Xeon), summing to 21 min.", "BoltzTraP2, band interpolation and Boltzmann transport, 3 runs (18 atoms): from 5 s (17 bands, 104 irreducible k-points) to 8 s (18 bands, 704 irreducible k-points) on 4 vCPUs (AMD EPYC), summing to 18 s.", "Together these used 5.7 vCPU-hours."]}}